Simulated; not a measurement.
{"material": "amorphous Al₀.₅Ti₀.₅O₁.₀₇N₀.₄₆ on GaN", "family": "amorphous insulators on GaN and silicon carbide", "design": {"channel": "GaN", "host": "Ti", "guest": "Al", "share": 0.5, "nitrogen": 0.3}, "what": "one periodic stack of amorphous Al₀.₅Ti₀.₅O₁.₀₇N₀.₄₆ and GaN(0001), with two interfaces", "formula": "Al25Ga120Ti25H18N145O59", "method": "Quenched from the melt with the learned potential PET-MAD, and partly relaxed in r²SCAN with the channel's inner planes held. The barriers use this stack's line-up, HSE06 edges for the channel, and dielectric-dependent PBE0 edges for the vibrating glass. The channel is two mirrored halves, whose backs are capped with hydrogen and face each other across a gap.", "check_against_measurements": {"summary": "Barriers for holes were compared with 18 photoemission values from three groups, mostly of simple oxides on GaN. A change of insulator within one group's values was 0.63 eV off, against 1.03 eV for predicting no change, but among the metal oxides alone it was hardly better than predicting no change. Barriers for electrons failed the same check (1.6 eV off, no better than no change), and oxynitrides, the interface's own dipole and the other properties are unchecked.", "properties": {"barrier for holes": {"bar": "missed, with an error in a change of 0.63 eV, where 0.5 was allowed and predicting no change gives 1.03", "least_change_taken_as_resolved": "0.65 eV"}}, "failed": {"barrier for electrons": "an error in a change of 1.63 eV, against a bar of 0.50 and 1.60 for predicting no change"}}, "known_limit": "Against 12 measured cases on GaN and SiC, ten of this method's conduction edges were within about 0.8 eV, as often high as low. MgO's was about 3 eV too low, and that of an oxide of Al and Ti 1.5 eV too high. So a change in the barrier for electrons between insulators was no better than predicting none.", "caveats": ["By our own rule, a cell is partly crystallised if its cations' strongest Bragg peak is over half a perfect crystal's. Glassy ones have 0.15 to 0.4 of it, and some lie between.", "The hybrid's gaps of these glasses can miss those of real films by about 2 eV either way. Silica's is 9.9 eV against a measured 8.9 (Afanas'ev and Stesmans, 2000), and MgO's barriers on GaN are 2.3 eV for holes and 0.1 for electrons, against a measured 1.2 and 2.8 (Supardan and colleagues, 2019)."], "why_null": "On GaN, this method put the conduction edge about 3 eV too low for MgO, and 1.5 eV too high for an oxide of Al and Ti, so it gives no barrier for electrons for insulators like those.", "against_photoemission": "This very pair wasn't compared. In the check's Al₀.₆₄Ti₀.₃₆O₁.₆₈ on GaN, the insulator's conduction edge over the channel's valence edge is 1.55 eV above one group's measured value, and the barrier for holes is 0.66 eV above one group's measured value. Nitrogen moves the valence edge, and this design may miss by another amount.", "quench_ps": 13.8, "partly_crystallised": false, "strongest_bragg_peak_of_the_cations": 0.279, "barriers_ev": {"electrons": null, "holes": 0.806}, "r2scan_gap_at_one_k_point_ev": 1.295, "largest_force_left_ev_angstrom": 0.107, "structure_from_learned_potential": {"lattice_angstrom": [[9.567, 5.524, 0.0], [-9.567, 5.524, 0.0], [0.0, 0.0, 46.461]], "sites_fractional": [["Ga", 0.9985, 0.4998, 0.6014], ["Ga", 0.1674, 0.8307, 0.6074], ["Ga", 0.9969, 0.9964, 0.6039], ["Ga", 0.1676, 0.3376, 0.6013], ["Ga", 0.3418, 0.6654, 0.6035], ["Ga", 0.3345, 0.1659, 0.6037], ["Ga", 0.4957, 0.4959, 0.6033], ["Ga", 0.6682, 0.8364, 0.6046], ["Ga", 0.4968, 0.9972, 0.6065], ["Ga", 0.6643, 0.3304, 0.6028], ["Ga", 0.8303, 0.6591, 0.6038], ["Ga", 0.8365, 0.1654, 0.6035], ["N", 0.1712, 0.6673, 0.5916], ["N", 0.3304, 0.9966, 0.5909], ["N", 0.1653, 0.1654, 0.5917], ["N", 0.3348, 0.4985, 0.5876], ["N", 0.5039, 0.838, 0.5896], ["N", 0.4982, 0.3304, 0.5888], ["N", 0.6654, 0.666, 0.5918], ["N", 0.8342, 0.9978, 0.5891], ["N", 0.6656, 0.1624, 0.5914], ["N", 0.831, 0.4969, 0.5886], ["N", 0.0004, 0.8297, 0.5911], ["N", 0.9993, 0.334, 0.5883], ["Ga", 0.1681, 0.6678, 0.5487], ["Ga", 0.3331, 0.9989, 0.5488], ["Ga", 0.1666, 0.1662, 0.5484], ["Ga", 0.3339, 0.5003, 0.547], ["Ga", 0.501, 0.8347, 0.5482], ["Ga", 0.4996, 0.333, 0.5476], ["Ga", 0.6664, 0.667, 0.5487], ["Ga", 0.8333, 0.9995, 0.5478], ["Ga", 0.666, 0.1652, 0.5487], ["Ga", 0.8327, 0.4997, 0.5473], ["Ga", 0.0008, 0.8328, 0.5488], ["Ga", 0.9995, 0.3332, 0.5472], ["N", 0.0, 0.5, 0.5342], ["N", 0.1667, 0.8333, 0.5342], ["N", 0.0, 0.0, 0.5342], ["N", 0.1667, 0.3333, 0.5342], ["N", 0.3333, 0.6667, 0.5342], ["N", 0.3333, 0.1667, 0.5342], ["N", 0.5, 0.5, 0.5342], ["N", 0.6667, 0.8333, 0.5342], ["N", 0.5, 0.0, 0.5342], ["N", 0.6667, 0.3333, 0.5342], ["N", 0.8333, 0.6667, 0.5342], ["N", 0.8333, 0.1667, 0.5342], ["Ga", 0.0, 0.5, 0.4921], ["Ga", 0.1667, 0.8333, 0.4921], ["Ga", 0.0, 0.0, 0.4921], ["Ga", 0.1667, 0.3333, 0.4921], ["Ga", 0.3333, 0.6667, 0.4921], ["Ga", 0.3333, 0.1667, 0.4921], ["Ga", 0.5, 0.5, 0.4921], ["Ga", 0.6667, 0.8333, 0.4921], ["Ga", 0.5, 0.0, 0.4921], ["Ga", 0.6667, 0.3333, 0.4921], ["Ga", 0.8333, 0.6667, 0.4921], ["Ga", 0.8333, 0.1667, 0.4921], ["N", 0.1667, 0.6667, 0.4783], ["N", 0.3333, 1.0, 0.4783], ["N", 0.1667, 0.1667, 0.4783], ["N", 0.3333, 0.5, 0.4783], ["N", 0.5, 0.8333, 0.4783], ["N", 0.5, 0.3333, 0.4783], ["N", 0.6667, 0.6667, 0.4783], ["N", 0.8333, 1.0, 0.4783], ["N", 0.6667, 0.1667, 0.4783], ["N", 0.8333, 0.5, 0.4783], ["N", 0.0, 0.8333, 0.4783], ["N", 1.0, 0.3333, 0.4783], ["Ga", 0.1667, 0.6667, 0.4362], ["Ga", 0.3333, 1.0, 0.4362], ["Ga", 0.1667, 0.1667, 0.4362], ["Ga", 0.3333, 0.5, 0.4362], ["Ga", 0.5, 0.8333, 0.4362], ["Ga", 0.5, 0.3333, 0.4362], ["Ga", 0.6667, 0.6667, 0.4362], ["Ga", 0.8333, 1.0, 0.4362], ["Ga", 0.6667, 0.1667, 0.4362], ["Ga", 0.8333, 0.5, 0.4362], ["Ga", 0.0, 0.8333, 0.4362], ["Ga", 1.0, 0.3333, 0.4362], ["N", 0.0, 0.5, 0.4224], ["N", 0.1667, 0.8333, 0.4224], ["N", 0.0, 0.0, 0.4224], ["N", 0.1667, 0.3333, 0.4224], ["N", 0.3333, 0.6667, 0.4224], ["N", 0.3333, 0.1667, 0.4224], ["N", 0.5, 0.5, 0.4224], ["N", 0.6667, 0.8333, 0.4224], ["N", 0.5, 0.0, 0.4224], ["N", 0.6667, 0.3333, 0.4224], ["N", 0.8333, 0.6667, 0.4224], ["N", 0.8333, 0.1667, 0.4224], ["Ga", 0.0, 0.5, 0.3803], ["Ga", 0.1667, 0.8333, 0.3803], ["Ga", 0.0, 0.0, 0.3803], ["Ga", 0.1667, 0.3333, 0.3803], ["Ga", 0.3333, 0.6667, 0.3803], ["Ga", 0.3333, 0.1667, 0.3803], ["Ga", 0.5, 0.5, 0.3803], ["Ga", 0.6667, 0.8333, 0.3803], ["Ga", 0.5, 0.0, 0.3803], ["Ga", 0.6667, 0.3333, 0.3803], ["Ga", 0.8333, 0.6667, 0.3803], ["Ga", 0.8333, 0.1667, 0.3803], ["N", 0.1667, 0.6667, 0.3665], ["N", 0.3333, 1.0, 0.3665], ["N", 0.1667, 0.1667, 0.3665], ["N", 0.3333, 0.5, 0.3665], ["N", 0.5, 0.8333, 0.3665], ["N", 0.5, 0.3333, 0.3665], ["N", 0.6667, 0.6667, 0.3665], ["N", 0.8333, 1.0, 0.3665], ["N", 0.6667, 0.1667, 0.3665], ["N", 0.8333, 0.5, 0.3665], ["N", 0.0, 0.8333, 0.3665], ["N", 1.0, 0.3333, 0.3665], ["H", 0.3333, 1.0, 0.3446], ["H", 0.1667, 0.1667, 0.3446], ["H", 0.3333, 0.5, 0.3446], ["H", 0.5, 0.8333, 0.3446], ["H", 0.6667, 0.6667, 0.3446], ["H", 0.6667, 0.1667, 0.3446], ["H", 0.8333, 0.5, 0.3446], ["H", 0.0, 0.8333, 0.3446], ["H", 1.0, 0.3333, 0.3446], ["Ga", 0.0015, 0.5047, 0.9995], ["Ga", 0.1691, 0.8352, 0.0003], ["Ga", 0.0015, 0.0024, 0.0032], ["Ga", 0.1662, 0.3337, 0.0009], ["Ga", 0.3326, 0.6674, 0.9994], ["Ga", 0.329, 0.1682, 0.0], ["Ga", 0.4992, 0.5045, 0.9981], ["Ga", 0.6713, 0.8391, 0.9994], ["Ga", 0.5038, 0.005, 0.0003], ["Ga", 0.6673, 0.3326, 0.0002], ["Ga", 0.8308, 0.6666, 0.0011], ["Ga", 0.8329, 0.1685, 0.0002], ["N", 0.166, 0.669, 0.0142], ["N", 0.3342, 0.0027, 0.0136], ["N", 0.1678, 0.169, 0.0157], ["N", 0.3337, 0.5016, 0.0144], ["N", 0.5007, 0.836, 0.0126], ["N", 0.4996, 0.3353, 0.0117], ["N", 0.6656, 0.6678, 0.0143], ["N", 0.8353, 0.0028, 0.0157], ["N", 0.6657, 0.1692, 0.015], ["N", 0.8331, 0.5001, 0.0138], ["N", 0.0008, 0.8321, 0.0132], ["N", 0.0008, 0.3386, 0.0132], ["Ga", 0.1667, 0.6666, 0.0559], ["Ga", 0.3337, 0.0005, 0.0557], ["Ga", 0.1673, 0.1675, 0.0568], ["Ga", 0.3339, 0.5003, 0.0558], ["Ga", 0.5003, 0.8335, 0.0552], ["Ga", 0.5001, 0.3342, 0.055], ["Ga", 0.6659, 0.6667, 0.0558], ["Ga", 0.8329, 0.0002, 0.0565], ["Ga", 0.6667, 0.1669, 0.0563], ["Ga", 0.8335, 0.4997, 0.0559], ["Ga", 0.0002, 0.8328, 0.056], ["Ga", 0.0001, 0.334, 0.0555], ["N", 0.0, 0.5, 0.0697], ["N", 0.1667, 0.8333, 0.0697], ["N", 0.0, 0.0, 0.0697], ["N", 0.1667, 0.3333, 0.0697], ["N", 0.3333, 0.6667, 0.0697], ["N", 0.3333, 0.1667, 0.0697], ["N", 0.5, 0.5, 0.0697], ["N", 0.6667, 0.8333, 0.0697], ["N", 0.5, 0.0, 0.0697], ["N", 0.6667, 0.3333, 0.0697], ["N", 0.8333, 0.6667, 0.0697], ["N", 0.8333, 0.1667, 0.0697], ["Ga", 0.0, 0.5, 0.1118], ["Ga", 0.1667, 0.8333, 0.1118], ["Ga", 0.0, 0.0, 0.1118], ["Ga", 0.1667, 0.3333, 0.1118], ["Ga", 0.3333, 0.6667, 0.1118], ["Ga", 0.3333, 0.1667, 0.1118], ["Ga", 0.5, 0.5, 0.1118], ["Ga", 0.6667, 0.8333, 0.1118], ["Ga", 0.5, 0.0, 0.1118], ["Ga", 0.6667, 0.3333, 0.1118], ["Ga", 0.8333, 0.6667, 0.1118], ["Ga", 0.8333, 0.1667, 0.1118], ["N", 0.1667, 0.6667, 0.1256], ["N", 0.3333, 1.0, 0.1256], ["N", 0.1667, 0.1667, 0.1256], ["N", 0.3333, 0.5, 0.1256], ["N", 0.5, 0.8333, 0.1256], ["N", 0.5, 0.3333, 0.1256], ["N", 0.6667, 0.6667, 0.1256], ["N", 0.8333, 1.0, 0.1256], ["N", 0.6667, 0.1667, 0.1256], ["N", 0.8333, 0.5, 0.1256], ["N", 0.0, 0.8333, 0.1256], ["N", 1.0, 0.3333, 0.1256], ["Ga", 0.1667, 0.6667, 0.1677], ["Ga", 0.3333, 1.0, 0.1677], ["Ga", 0.1667, 0.1667, 0.1677], ["Ga", 0.3333, 0.5, 0.1677], ["Ga", 0.5, 0.8333, 0.1677], ["Ga", 0.5, 0.3333, 0.1677], ["Ga", 0.6667, 0.6667, 0.1677], ["Ga", 0.8333, 1.0, 0.1677], ["Ga", 0.6667, 0.1667, 0.1677], ["Ga", 0.8333, 0.5, 0.1677], ["Ga", 0.0, 0.8333, 0.1677], ["Ga", 1.0, 0.3333, 0.1677], ["N", 0.0, 0.5, 0.1815], ["N", 0.1667, 0.8333, 0.1815], ["N", 0.0, 0.0, 0.1815], ["N", 0.1667, 0.3333, 0.1815], ["N", 0.3333, 0.6667, 0.1815], ["N", 0.3333, 0.1667, 0.1815], ["N", 0.5, 0.5, 0.1815], ["N", 0.6667, 0.8333, 0.1815], ["N", 0.5, 0.0, 0.1815], ["N", 0.6667, 0.3333, 0.1815], ["N", 0.8333, 0.6667, 0.1815], ["N", 0.8333, 0.1667, 0.1815], ["Ga", 0.0, 0.5, 0.2236], ["Ga", 0.1667, 0.8333, 0.2236], ["Ga", 0.0, 0.0, 0.2236], ["Ga", 0.1667, 0.3333, 0.2236], ["Ga", 0.3333, 0.6667, 0.2236], ["Ga", 0.3333, 0.1667, 0.2236], ["Ga", 0.5, 0.5, 0.2236], ["Ga", 0.6667, 0.8333, 0.2236], ["Ga", 0.5, 0.0, 0.2236], ["Ga", 0.6667, 0.3333, 0.2236], ["Ga", 0.8333, 0.6667, 0.2236], ["Ga", 0.8333, 0.1667, 0.2236], ["N", 0.1667, 0.6667, 0.2374], ["N", 0.3333, 1.0, 0.2374], ["N", 0.1667, 0.1667, 0.2374], ["N", 0.3333, 0.5, 0.2374], ["N", 0.5, 0.8333, 0.2374], ["N", 0.5, 0.3333, 0.2374], ["N", 0.6667, 0.6667, 0.2374], ["N", 0.8333, 1.0, 0.2374], ["N", 0.6667, 0.1667, 0.2374], ["N", 0.8333, 0.5, 0.2374], ["N", 0.0, 0.8333, 0.2374], ["N", 1.0, 0.3333, 0.2374], ["H", 0.3333, 1.0, 0.2593], ["H", 0.1667, 0.1667, 0.2593], ["H", 0.3333, 0.5, 0.2593], ["H", 0.5, 0.8333, 0.2593], ["H", 0.6667, 0.6667, 0.2593], ["H", 0.6667, 0.1667, 0.2593], ["H", 0.8333, 0.5, 0.2593], ["H", 0.0, 0.8333, 0.2593], ["H", 1.0, 0.3333, 0.2593], ["N", 0.251, 0.4829, 0.9063], ["N", 0.1837, 0.3203, 0.9605], ["N", 0.8771, 0.2627, 0.7532], ["N", 0.5305, 0.2487, 0.8721], ["O", 0.9189, 0.8113, 0.6939], ["N", 0.884, 0.044, 0.7025], ["O", 0.9953, 0.5505, 0.9587], ["Al", 0.8517, 0.0122, 0.6618], ["Al", 0.3357, 0.0086, 0.9466], ["N", 0.1667, 0.7809, 0.7748], ["Al", 0.6198, 0.0358, 0.8736], ["O", 0.8377, 0.3618, 0.855], ["Al", 0.6728, 0.563, 0.888], ["O", 0.2272, 0.4645, 0.8507], ["N", 0.6763, 0.4586, 0.6945], ["N", 0.836, 0.3087, 0.6897], ["Al", 0.8899, 0.1855, 0.897], ["O", 0.1628, 0.5243, 0.769], ["O", 0.3846, 0.8419, 0.8068], ["Ti", 0.0714, 0.3353, 0.773], ["Ti", 0.1062, 0.4765, 0.8856], ["Al", 0.8195, 0.9529, 0.8423], ["Ti", 0.1492, 0.7115, 0.6809], ["Ti", 0.5482, 0.4839, 0.7198], ["O", 0.69, 0.6554, 0.7287], ["Ti", 0.3066, 0.7062, 0.7732], ["O", 0.1785, 0.7675, 0.8471], ["Ti", 0.9692, 0.7324, 0.7712], ["N", 0.6799, 0.8887, 0.8145], ["O", 0.3422, 0.0155, 0.9094], ["O", 0.2141, 0.5941, 0.6805], ["O", 0.3524, 0.1593, 0.6442], ["N", 0.1526, 0.8342, 0.6497], ["O", 0.9639, 0.9571, 0.6441], ["Al", 0.0609, 0.9491, 0.8449], ["Ti", 0.672, 0.682, 0.9445], ["Al", 0.6742, 0.1645, 0.945], ["Ti", 0.5141, 0.3592, 0.8443], ["Al", 0.7947, 0.2744, 0.8218], ["O", 0.8772, 0.5736, 0.7477], ["O", 0.8752, 0.8192, 0.8459], ["O", 0.8033, 0.6324, 0.961], ["Ti", 0.0917, 0.2795, 0.8332], ["N", 0.4623, 0.274, 0.8049], ["N", 0.9612, 0.2834, 0.8103], ["Al", 0.0029, 0.9731, 0.7131], ["Al", 0.8237, 0.4973, 0.9452], ["O", 0.52, 0.7912, 0.6942], ["Al", 0.6487, 0.2285, 0.7069], ["N", 0.7102, 0.8466, 0.9599], ["N", 0.2921, 0.6382, 0.96], ["O", 0.6283, 0.0668, 0.7219], ["O", 0.0517, 0.8918, 0.7438], ["Al", 0.1645, 0.6746, 0.9441], ["Ti", 0.5039, 0.3351, 0.6644], ["Al", 0.9732, 0.8111, 0.6576], ["O", 0.4564, 0.4461, 0.6418], ["N", 0.8062, 0.1424, 0.9614], ["O", 0.1789, 0.9754, 0.8725], ["O", 0.7738, 0.0179, 0.8726], ["Ti", 0.3206, 0.5009, 0.945], ["N", 0.498, 0.5325, 0.9574], ["N", 0.6995, 0.1631, 0.9042], ["O", 0.6456, 0.1071, 0.8369], ["Ti", 0.6578, 0.7715, 0.7845], ["O", 0.0062, 0.0724, 0.8361], ["Al", 0.2226, 0.8413, 0.8127], ["N", 0.892, 0.1733, 0.642], ["O", 0.7075, 0.7099, 0.9062], ["O", 0.4839, 0.173, 0.6901], ["Ti", 0.3267, 0.5174, 0.6637], ["O", 0.2028, 0.841, 0.9593], ["Al", 0.5198, 0.8341, 0.6586], ["O", 0.7009, 0.3317, 0.9595], ["O", 0.7183, 0.5247, 0.8538], ["Ti", 0.2625, 0.8477, 0.8811], ["Ti", 0.8094, 0.4581, 0.6658], ["Al", 0.8101, 0.3916, 0.7594], ["O", 0.5983, 0.0825, 0.7822], ["O", 0.4586, 0.4075, 0.7545], ["O", 0.1666, 0.688, 0.905], ["O", 0.9637, 0.1074, 0.9189], ["O", 0.9691, 0.4797, 0.6415], ["O", 0.3812, 0.8232, 0.7434], ["Ti", 0.9311, 0.2246, 0.7138], ["Ti", 0.9968, 0.3397, 0.6589], ["O", 0.7364, 0.3464, 0.7945], ["Ti", 0.7861, 0.6509, 0.8223], ["O", 0.2591, 0.8813, 0.7025], ["O", 0.69, 0.888, 0.6447], ["O", 0.0329, 0.2746, 0.8724], ["O", 0.846, 0.6477, 0.6436], ["Al", 0.2147, 0.2738, 0.7087], ["N", 0.4632, 0.9633, 0.6478], ["N", 0.6546, 0.3498, 0.6429], ["O", 0.6632, 0.9027, 0.7545], ["O", 0.5017, 0.0473, 0.9601], ["O", 0.7526, 0.4833, 0.9095], ["O", 0.4437, 0.9023, 0.8728], ["O", 0.11, 0.2624, 0.7403], ["O", 0.1728, 0.9732, 0.8147], ["O", 0.0082, 0.0208, 0.9637], ["Al", 0.331, 0.1402, 0.8844], ["O", 0.6407, 0.2968, 0.7429], ["O", 0.2698, 0.2354, 0.9057], ["O", 0.3673, 0.0797, 0.7601], ["N", 0.6017, 0.5776, 0.8071], ["O", 0.4452, 0.6476, 0.7773], ["O", 0.4943, 0.4839, 0.8759], ["O", 0.9326, 0.6423, 0.8069], ["Al", 0.8547, 0.0182, 0.9493], ["Ti", 0.3505, 0.0136, 0.6667], ["Ti", 0.7242, 0.3285, 0.885], ["Al", 0.5407, 0.2119, 0.7758], ["Al", 0.8293, 0.637, 0.7114], ["Ti", 0.4304, 0.468, 0.7875], ["O", 0.2905, 0.1303, 0.9601], ["N", 0.3024, 0.2485, 0.849], ["Al", 0.7146, 0.0874, 0.7558], ["Ti", 0.2472, 0.9222, 0.7431], ["O", 0.8357, 0.7845, 0.7856], ["O", 0.1739, 0.1006, 0.7044], ["Ti", 0.1495, 0.1702, 0.9399], ["O", 0.1785, 0.3948, 0.6396], ["O", 0.0936, 0.3153, 0.6902], ["N", 0.2218, 0.3153, 0.7974], ["O", 0.9672, 0.6155, 0.693], ["Al", 0.5452, 0.88, 0.7247], ["Al", 0.5655, 0.9666, 0.8117], ["N", 0.4133, 0.6671, 0.6403], ["Ti", 0.2729, 0.1812, 0.8106], ["O", 0.9529, 0.3835, 0.9074], ["N", 0.3885, 0.4181, 0.6955], ["Ti", 0.3041, 0.3935, 0.8784]]}, "structure_after_r2scan": {"lattice_angstrom": [[9.567, 5.524, 0.0], [-9.567, 5.524, 0.0], [0.0, 0.0, 46.461]], "sites_fractional": [["Ga", 0.9987, 0.4987, 0.6014], ["Ga", 0.1676, 0.8303, 0.6072], ["Ga", 0.9971, 0.9957, 0.6039], ["Ga", 0.168, 0.3374, 0.6016], ["Ga", 0.3422, 0.6649, 0.6034], ["Ga", 0.3347, 0.1653, 0.6037], ["Ga", 0.4957, 0.4955, 0.6034], ["Ga", 0.6685, 0.8361, 0.6045], ["Ga", 0.497, 0.9965, 0.6064], ["Ga", 0.665, 0.3308, 0.6025], ["Ga", 0.8312, 0.6594, 0.6037], ["Ga", 0.8374, 0.1647, 0.6036], ["N", 0.1711, 0.6666, 0.5916], ["N", 0.3311, 0.9964, 0.5909], ["N", 0.1656, 0.1651, 0.5918], ["N", 0.3349, 0.498, 0.5877], ["N", 0.5044, 0.8375, 0.5896], ["N", 0.4982, 0.3302, 0.5889], ["N", 0.6657, 0.6656, 0.5919], ["N", 0.8346, 0.9972, 0.5892], ["N", 0.6662, 0.1623, 0.5914], ["N", 0.8319, 0.4972, 0.5886], ["N", 0.0008, 0.8296, 0.5909], ["N", 0.0001, 0.3336, 0.5884], ["Ga", 0.1681, 0.6678, 0.5487], ["Ga", 0.3332, 0.9989, 0.5488], ["Ga", 0.1666, 0.1663, 0.5485], ["Ga", 0.3339, 0.5002, 0.547], ["Ga", 0.5011, 0.8348, 0.5482], ["Ga", 0.4996, 0.333, 0.5476], ["Ga", 0.6664, 0.6669, 0.5487], ["Ga", 0.8333, 0.9995, 0.5478], ["Ga", 0.6661, 0.1652, 0.5488], ["Ga", 0.8329, 0.4997, 0.5473], ["Ga", 0.0008, 0.8328, 0.5487], ["Ga", 0.9997, 0.3332, 0.5472], ["N", 0.0, 0.5, 0.5342], ["N", 0.1667, 0.8333, 0.5342], ["N", 0.0, 0.0, 0.5342], ["N", 0.1667, 0.3333, 0.5342], ["N", 0.3333, 0.6667, 0.5342], ["N", 0.3333, 0.1667, 0.5342], ["N", 0.5, 0.5, 0.5342], ["N", 0.6667, 0.8333, 0.5342], ["N", 0.5, 0.0, 0.5342], ["N", 0.6667, 0.3333, 0.5342], ["N", 0.8333, 0.6667, 0.5342], ["N", 0.8333, 0.1667, 0.5342], ["Ga", 0.0, 0.5, 0.4921], ["Ga", 0.1667, 0.8333, 0.4921], ["Ga", 0.0, 0.0, 0.4921], ["Ga", 0.1667, 0.3333, 0.4921], ["Ga", 0.3333, 0.6667, 0.4921], ["Ga", 0.3333, 0.1667, 0.4921], ["Ga", 0.5, 0.5, 0.4921], ["Ga", 0.6667, 0.8333, 0.4921], ["Ga", 0.5, 0.0, 0.4921], ["Ga", 0.6667, 0.3333, 0.4921], ["Ga", 0.8333, 0.6667, 0.4921], ["Ga", 0.8333, 0.1667, 0.4921], ["N", 0.1667, 0.6667, 0.4783], ["N", 0.3333, 1.0, 0.4783], ["N", 0.1667, 0.1667, 0.4783], ["N", 0.3333, 0.5, 0.4783], ["N", 0.5, 0.8333, 0.4783], ["N", 0.5, 0.3333, 0.4783], ["N", 0.6667, 0.6667, 0.4783], ["N", 0.8333, 1.0, 0.4783], ["N", 0.6667, 0.1667, 0.4783], ["N", 0.8333, 0.5, 0.4783], ["N", 0.0, 0.8333, 0.4783], ["N", 1.0, 0.3333, 0.4783], ["Ga", 0.1667, 0.6667, 0.4362], ["Ga", 0.3333, 1.0, 0.4362], ["Ga", 0.1667, 0.1667, 0.4362], ["Ga", 0.3333, 0.5, 0.4362], ["Ga", 0.5, 0.8333, 0.4362], ["Ga", 0.5, 0.3333, 0.4362], ["Ga", 0.6667, 0.6667, 0.4362], ["Ga", 0.8333, 1.0, 0.4362], ["Ga", 0.6667, 0.1667, 0.4362], ["Ga", 0.8333, 0.5, 0.4362], ["Ga", 0.0, 0.8333, 0.4362], ["Ga", 1.0, 0.3333, 0.4362], ["N", 0.0, 0.5, 0.4224], ["N", 0.1667, 0.8333, 0.4224], ["N", 0.0, 0.0, 0.4224], ["N", 0.1667, 0.3333, 0.4224], ["N", 0.3333, 0.6667, 0.4224], ["N", 0.3333, 0.1667, 0.4224], ["N", 0.5, 0.5, 0.4224], ["N", 0.6667, 0.8333, 0.4224], ["N", 0.5, 0.0, 0.4224], ["N", 0.6667, 0.3333, 0.4224], ["N", 0.8333, 0.6667, 0.4224], ["N", 0.8333, 0.1667, 0.4224], ["Ga", 0.0, 0.5, 0.3803], ["Ga", 0.1667, 0.8333, 0.3803], ["Ga", 0.0, 0.0, 0.3803], ["Ga", 0.1667, 0.3333, 0.3803], ["Ga", 0.3333, 0.6667, 0.3803], ["Ga", 0.3333, 0.1667, 0.3803], ["Ga", 0.5, 0.5, 0.3803], ["Ga", 0.6667, 0.8333, 0.3803], ["Ga", 0.5, 0.0, 0.3803], ["Ga", 0.6667, 0.3333, 0.3803], ["Ga", 0.8333, 0.6667, 0.3803], ["Ga", 0.8333, 0.1667, 0.3803], ["N", 0.1667, 0.6667, 0.3665], ["N", 0.3333, 1.0, 0.3665], ["N", 0.1667, 0.1667, 0.3665], ["N", 0.3333, 0.5, 0.3665], ["N", 0.5, 0.8333, 0.3665], ["N", 0.5, 0.3333, 0.3665], ["N", 0.6667, 0.6667, 0.3665], ["N", 0.8333, 1.0, 0.3665], ["N", 0.6667, 0.1667, 0.3665], ["N", 0.8333, 0.5, 0.3665], ["N", 0.0, 0.8333, 0.3665], ["N", 1.0, 0.3333, 0.3665], ["H", 0.3333, 1.0, 0.3446], ["H", 0.1667, 0.1667, 0.3446], ["H", 0.3333, 0.5, 0.3446], ["H", 0.5, 0.8333, 0.3446], ["H", 0.6667, 0.6667, 0.3446], ["H", 0.6667, 0.1667, 0.3446], ["H", 0.8333, 0.5, 0.3446], ["H", 0.0, 0.8333, 0.3446], ["H", 1.0, 0.3333, 0.3446], ["Ga", 0.0007, 0.5047, 0.9994], ["Ga", 0.1686, 0.8347, 0.0004], ["Ga", 0.0013, 0.0025, 0.0031], ["Ga", 0.1654, 0.3333, 0.0009], ["Ga", 0.3315, 0.6673, 0.9995], ["Ga", 0.3285, 0.1677, 1.0], ["Ga", 0.499, 0.5051, 0.9979], ["Ga", 0.6711, 0.839, 0.9994], ["Ga", 0.5031, 0.0052, 0.0004], ["Ga", 0.6669, 0.3324, 0.0], ["Ga", 0.8304, 0.6663, 0.0012], ["Ga", 0.8319, 0.1679, 0.9999], ["N", 0.165, 0.6687, 0.0142], ["N", 0.3336, 0.0023, 0.0136], ["N", 0.1677, 0.1689, 0.0156], ["N", 0.3334, 0.5016, 0.0142], ["N", 0.5005, 0.8362, 0.0125], ["N", 0.4994, 0.3354, 0.0115], ["N", 0.6657, 0.668, 0.0141], ["N", 0.8353, 0.003, 0.0155], ["N", 0.6654, 0.1693, 0.015], ["N", 0.8326, 0.4998, 0.0137], ["N", 0.0005, 0.8322, 0.0132], ["N", 0.0002, 0.3385, 0.0131], ["Ga", 0.1664, 0.6665, 0.0559], ["Ga", 0.3336, 0.0005, 0.0558], ["Ga", 0.1673, 0.1675, 0.0567], ["Ga", 0.3338, 0.5003, 0.0557], ["Ga", 0.5003, 0.8336, 0.0552], ["Ga", 0.5, 0.3342, 0.0549], ["Ga", 0.6659, 0.6668, 0.0557], ["Ga", 0.8329, 0.0003, 0.0564], ["Ga", 0.6667, 0.167, 0.0562], ["Ga", 0.8334, 0.4996, 0.0558], ["Ga", 0.0001, 0.8328, 0.0559], ["Ga", 1.0, 0.3341, 0.0554], ["N", 0.0, 0.5, 0.0697], ["N", 0.1667, 0.8333, 0.0697], ["N", 0.0, 0.0, 0.0697], ["N", 0.1667, 0.3333, 0.0697], ["N", 0.3333, 0.6667, 0.0697], ["N", 0.3333, 0.1667, 0.0697], ["N", 0.5, 0.5, 0.0697], ["N", 0.6667, 0.8333, 0.0697], ["N", 0.5, 0.0, 0.0697], ["N", 0.6667, 0.3333, 0.0697], ["N", 0.8333, 0.6667, 0.0697], ["N", 0.8333, 0.1667, 0.0697], ["Ga", 0.0, 0.5, 0.1118], ["Ga", 0.1667, 0.8333, 0.1118], ["Ga", 0.0, 0.0, 0.1118], ["Ga", 0.1667, 0.3333, 0.1118], ["Ga", 0.3333, 0.6667, 0.1118], ["Ga", 0.3333, 0.1667, 0.1118], ["Ga", 0.5, 0.5, 0.1118], ["Ga", 0.6667, 0.8333, 0.1118], ["Ga", 0.5, 0.0, 0.1118], ["Ga", 0.6667, 0.3333, 0.1118], ["Ga", 0.8333, 0.6667, 0.1118], ["Ga", 0.8333, 0.1667, 0.1118], ["N", 0.1667, 0.6667, 0.1256], ["N", 0.3333, 1.0, 0.1256], ["N", 0.1667, 0.1667, 0.1256], ["N", 0.3333, 0.5, 0.1256], ["N", 0.5, 0.8333, 0.1256], ["N", 0.5, 0.3333, 0.1256], ["N", 0.6667, 0.6667, 0.1256], ["N", 0.8333, 1.0, 0.1256], ["N", 0.6667, 0.1667, 0.1256], ["N", 0.8333, 0.5, 0.1256], ["N", 0.0, 0.8333, 0.1256], ["N", 1.0, 0.3333, 0.1256], ["Ga", 0.1667, 0.6667, 0.1677], ["Ga", 0.3333, 1.0, 0.1677], ["Ga", 0.1667, 0.1667, 0.1677], ["Ga", 0.3333, 0.5, 0.1677], ["Ga", 0.5, 0.8333, 0.1677], ["Ga", 0.5, 0.3333, 0.1677], ["Ga", 0.6667, 0.6667, 0.1677], ["Ga", 0.8333, 1.0, 0.1677], ["Ga", 0.6667, 0.1667, 0.1677], ["Ga", 0.8333, 0.5, 0.1677], ["Ga", 0.0, 0.8333, 0.1677], ["Ga", 1.0, 0.3333, 0.1677], ["N", 0.0, 0.5, 0.1815], ["N", 0.1667, 0.8333, 0.1815], ["N", 0.0, 0.0, 0.1815], ["N", 0.1667, 0.3333, 0.1815], ["N", 0.3333, 0.6667, 0.1815], ["N", 0.3333, 0.1667, 0.1815], ["N", 0.5, 0.5, 0.1815], ["N", 0.6667, 0.8333, 0.1815], ["N", 0.5, 0.0, 0.1815], ["N", 0.6667, 0.3333, 0.1815], ["N", 0.8333, 0.6667, 0.1815], ["N", 0.8333, 0.1667, 0.1815], ["Ga", 0.0, 0.5, 0.2236], ["Ga", 0.1667, 0.8333, 0.2236], ["Ga", 0.0, 0.0, 0.2236], ["Ga", 0.1667, 0.3333, 0.2236], ["Ga", 0.3333, 0.6667, 0.2236], ["Ga", 0.3333, 0.1667, 0.2236], ["Ga", 0.5, 0.5, 0.2236], ["Ga", 0.6667, 0.8333, 0.2236], ["Ga", 0.5, 0.0, 0.2236], ["Ga", 0.6667, 0.3333, 0.2236], ["Ga", 0.8333, 0.6667, 0.2236], ["Ga", 0.8333, 0.1667, 0.2236], ["N", 0.1667, 0.6667, 0.2374], ["N", 0.3333, 1.0, 0.2374], ["N", 0.1667, 0.1667, 0.2374], ["N", 0.3333, 0.5, 0.2374], ["N", 0.5, 0.8333, 0.2374], ["N", 0.5, 0.3333, 0.2374], ["N", 0.6667, 0.6667, 0.2374], ["N", 0.8333, 1.0, 0.2374], ["N", 0.6667, 0.1667, 0.2374], ["N", 0.8333, 0.5, 0.2374], ["N", 0.0, 0.8333, 0.2374], ["N", 1.0, 0.3333, 0.2374], ["H", 0.3333, 1.0, 0.2593], ["H", 0.1667, 0.1667, 0.2593], ["H", 0.3333, 0.5, 0.2593], ["H", 0.5, 0.8333, 0.2593], ["H", 0.6667, 0.6667, 0.2593], ["H", 0.6667, 0.1667, 0.2593], ["H", 0.8333, 0.5, 0.2593], ["H", 0.0, 0.8333, 0.2593], ["H", 1.0, 0.3333, 0.2593], ["N", 0.2502, 0.4835, 0.9066], ["N", 0.1831, 0.3208, 0.9605], ["N", 0.8757, 0.2611, 0.7531], ["N", 0.5284, 0.2476, 0.8729], ["O", 0.9192, 0.81, 0.6939], ["N", 0.8865, 0.0439, 0.7023], ["O", 0.9935, 0.5496, 0.9584], ["Al", 0.8526, 0.0098, 0.6618], ["Al", 0.3343, 0.0072, 0.9469], ["N", 0.166, 0.7806, 0.775], ["Al", 0.6188, 0.0339, 0.8732], ["O", 0.8281, 0.3601, 0.8543], ["Al", 0.6711, 0.5642, 0.8878], ["O", 0.2241, 0.467, 0.8517], ["N", 0.6787, 0.4553, 0.6937], ["N", 0.839, 0.3066, 0.69], ["Al", 0.8892, 0.1864, 0.8969], ["O", 0.1595, 0.5242, 0.7683], ["O", 0.3832, 0.8411, 0.8066], ["Ti", 0.0706, 0.3357, 0.7731], ["Ti", 0.1092, 0.4795, 0.8854], ["Al", 0.8221, 0.9551, 0.8417], ["Ti", 0.1523, 0.7119, 0.6808], ["Ti", 0.549, 0.4752, 0.7202], ["O", 0.6885, 0.6487, 0.7283], ["Ti", 0.3046, 0.7056, 0.7732], ["O", 0.1759, 0.7669, 0.8471], ["Ti", 0.9689, 0.7312, 0.7709], ["N", 0.6817, 0.8903, 0.8141], ["O", 0.3405, 0.0129, 0.9098], ["O", 0.2144, 0.5925, 0.6804], ["O", 0.3541, 0.1584, 0.644], ["N", 0.1536, 0.8321, 0.6494], ["O", 0.9645, 0.9546, 0.644], ["Al", 0.0629, 0.9508, 0.8448], ["Ti", 0.6726, 0.6826, 0.9442], ["Al", 0.6731, 0.1635, 0.9449], ["Ti", 0.5134, 0.3575, 0.8452], ["Al", 0.7898, 0.2716, 0.8215], ["O", 0.8792, 0.573, 0.7471], ["O", 0.8778, 0.8218, 0.8456], ["O", 0.8019, 0.6321, 0.961], ["Ti", 0.0896, 0.2819, 0.8334], ["N", 0.4611, 0.2749, 0.8055], ["N", 0.9585, 0.2836, 0.8102], ["Al", 0.0051, 0.9722, 0.713], ["Al", 0.822, 0.4973, 0.945], ["O", 0.5177, 0.7897, 0.6943], ["Al", 0.6507, 0.2282, 0.7067], ["N", 0.7103, 0.8467, 0.9599], ["N", 0.29, 0.6375, 0.9601], ["O", 0.6269, 0.0661, 0.7219], ["O", 0.0526, 0.8888, 0.7433], ["Al", 0.1623, 0.6741, 0.9439], ["Ti", 0.5071, 0.335, 0.6638], ["Al", 0.9743, 0.8094, 0.6578], ["O", 0.4578, 0.4457, 0.6419], ["N", 0.8067, 0.143, 0.9611], ["O", 0.1817, 0.977, 0.8722], ["O", 0.7757, 0.0212, 0.8717], ["Ti", 0.3188, 0.5011, 0.9451], ["N", 0.4977, 0.5332, 0.9571], ["N", 0.6969, 0.16, 0.9041], ["O", 0.6417, 0.1051, 0.8365], ["Ti", 0.6596, 0.7721, 0.7843], ["O", 0.0088, 0.0747, 0.8358], ["Al", 0.223, 0.8423, 0.8129], ["N", 0.8942, 0.1712, 0.6421], ["O", 0.7045, 0.7107, 0.9059], ["O", 0.4866, 0.1735, 0.6897], ["Ti", 0.328, 0.5161, 0.6635], ["O", 0.2014, 0.8398, 0.9594], ["Al", 0.5206, 0.8326, 0.6588], ["O", 0.6999, 0.3314, 0.9593], ["O", 0.7121, 0.5265, 0.8532], ["Ti", 0.2621, 0.8477, 0.8809], ["Ti", 0.8118, 0.4593, 0.6654], ["Al", 0.8104, 0.3914, 0.7592], ["O", 0.5959, 0.0805, 0.782], ["O", 0.4547, 0.4044, 0.755], ["O", 0.1662, 0.6862, 0.9049], ["O", 0.963, 0.1073, 0.9188], ["O", 0.9705, 0.476, 0.6414], ["O", 0.379, 0.8228, 0.7432], ["Ti", 0.9333, 0.2243, 0.7141], ["Ti", 0.9954, 0.3365, 0.6594], ["O", 0.7323, 0.3434, 0.7938], ["Ti", 0.7867, 0.6537, 0.8219], ["O", 0.2614, 0.8821, 0.7022], ["O", 0.6901, 0.8873, 0.6446], ["O", 0.0341, 0.2754, 0.8727], ["O", 0.8488, 0.6466, 0.6434], ["Al", 0.2157, 0.2732, 0.7091], ["N", 0.464, 0.9619, 0.6478], ["N", 0.6578, 0.3493, 0.6426], ["O", 0.6615, 0.9015, 0.7542], ["O", 0.5007, 0.0465, 0.9603], ["O", 0.7519, 0.4851, 0.9092], ["O", 0.4423, 0.9007, 0.8724], ["O", 0.1107, 0.2615, 0.7407], ["O", 0.1756, 0.9758, 0.8148], ["O", 0.0075, 0.0206, 0.9636], ["Al", 0.3313, 0.1385, 0.8852], ["O", 0.6405, 0.2984, 0.7425], ["O", 0.2677, 0.233, 0.9059], ["O", 0.3684, 0.0791, 0.7599], ["N", 0.6037, 0.5826, 0.8059], ["O", 0.4451, 0.6501, 0.7771], ["O", 0.4913, 0.4812, 0.8768], ["O", 0.9271, 0.6363, 0.806], ["Al", 0.8543, 0.0183, 0.9491], ["Ti", 0.3538, 0.0145, 0.6667], ["Ti", 0.7246, 0.3277, 0.8855], ["Al", 0.5417, 0.2139, 0.7762], ["Al", 0.8308, 0.6357, 0.7111], ["Ti", 0.429, 0.4715, 0.7874], ["O", 0.2893, 0.1293, 0.9602], ["N", 0.3018, 0.251, 0.8493], ["Al", 0.7133, 0.0857, 0.7558], ["Ti", 0.2492, 0.922, 0.743], ["O", 0.8383, 0.7875, 0.7853], ["O", 0.1759, 0.1008, 0.7045], ["Ti", 0.1479, 0.1698, 0.9401], ["O", 0.1803, 0.3923, 0.64], ["O", 0.0966, 0.3164, 0.6907], ["N", 0.221, 0.3208, 0.7981], ["O", 0.9695, 0.6159, 0.6924], ["Al", 0.5435, 0.8795, 0.7247], ["Al", 0.5638, 0.9649, 0.8114], ["N", 0.414, 0.6666, 0.6402], ["Ti", 0.2725, 0.1845, 0.8111], ["O", 0.9473, 0.3828, 0.9057], ["N", 0.3913, 0.4178, 0.6961], ["Ti", 0.3017, 0.3898, 0.879]]}, "definitions": "The barrier for holes is the channel's valence edge less the insulator's, and that for electrons is the insulator's conduction edge less the channel's. By our own rule, the glass's valence edge passes over one filled level for every 20 anions, which in oxides usually puts it 0.2 to 0.7 eV under the highest, and with nitrogen can put it further. Its conduction edge passes over up to as many empty levels that are spread over fewer than ten atoms.", "run_times": ["r²SCAN and HSE06 on the channel's crystal (4 atoms): 11 s on 16 vCPUs (Intel Xeon).", "melt, quench and vibrations of the glass with PET-MAD, 6 runs (116 atoms): 3,328 to 3,561 s each on 4 vCPUs (AMD EPYC).", "r²SCAN relaxation of the glass in the DFT code, 6 runs (116 atoms): 139 to 421 s each on 16 vCPUs (AMD EPYC, Intel Xeon).", "levels of the glass in the DFT code, once with HSE06 and twice with dielectric-dependent PBE0, 6 runs (116 atoms): 267 to 682 s each on 16 vCPUs (AMD EPYC, Intel Xeon).", "melt and quench of the insulator on the channel with PET-MAD, 10 runs (302 atoms): 737 to 1,775 s each on 16 vCPUs (AMD EPYC, Intel Xeon).", "r²SCAN relaxation of the stack in the DFT code, 10 runs (392 atoms): 481 to 1,069 s each on 16 vCPUs (Intel Xeon)."]}